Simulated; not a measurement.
{"material": "amorphous SiO₂/largely crystalline HfO₂ with an oxide layer of Ba, at 10.9×10¹⁴ cations/cm²", "family": "thinner and thicker dipole layers between amorphous silica and largely crystalline hafnia", "design": {"dopant": "Ba", "codopant": null, "share": 50, "cations": 12}, "added_cations_1e14_per_cm2": {"Ba": 10.88}, "method": "Learned potentials made this structure. NEP89 quenched the two films, and PET-MAD relaxed them, and then, with every mass set to 25 u, melted the middle of the stack at 5000 K, held it at 3200 K for 4.5 ps, cooled it to 1400 K in 9 ps and then to 100 K, and relaxed it. r²SCAN at 500 eV (PAW, Γ point, dipole correction) then relaxed it for up to 12 steps, towards 0.12 eV/Å. Atoms tagged 0 stayed where the potentials put them, and those tagged 2 moved as one body. The undoped stacks' and crystalline oxides' values were calculated beforehand in the DFT code, with the same PAW files. A threshold shift is the vacuum step of a blank, which is the same stack with a layer of HfO₂, less this stack's. The blank's layer has as many cations as this one. What HSE06 adds to the blank is taken from a blank with eight. No cell was tested for whether bonds still join the silica to the hafnia.", "check_against_measurements": "At this dose the method failed its check. With La, Al and Y, mean shifts from the blank were 0.37 V off, where predicting no shift gives 0.29, though the three came out in the measured order. From the stack with no layer, which wasn't the check's zero, they were 0.20 V off. The measured values were interpolated or scaled from other doses, and the other elements and quantities are unchecked at this one. No measured shift was compared for Ba.", "limits": "There is no silicon channel, gate metal or fixed charge, and the layer was put at the interface by hand. The potentials have no explicit long-range electrostatics. PET-MAD's energies favour large dipoles more than r²SCAN's do, so it probably exaggerates differences between layers. The slab's free faces can set its gap. The melt's height is fixed by an assumed volume for each oxide, which the added thickness mostly repeats.", "note": "This is one small glass. Its step scatters from glass to glass by 0.6 to 1.2 V, depending on the layer, so only the mean of many is a prediction. A state's shares are as the DFT code divides it among the atoms, and another division would give other shares.", "zero_of_the_shifts": "The blank only adds HfO₂ to HfO₂, which should shift nothing, yet its vacuum step lies 0.41 ± 0.05 V from that of the stack with no layer, for an unknown cause. So the zero of these shifts is unsure by about that much, and those from the blank were mostly more negative than the measured ones.", "threshold_shift_of_all_cells_V": {"mean": -1.905, "standard_error": 0.092, "cells": 128, "mean_from_the_stack_with_no_layer": -1.495}, "r2SCAN": {"vacuum_step_hafnia_less_silica_eV": -0.176, "slab_gap_eV": 2.911, "highest_filled_state_shares": {"Si": 0.0, "O": 0.91, "Hf": 0.01, "Ba": 0.08}, "lowest_empty_state_shares": {"Si": 0.01, "O": 0.4, "Hf": 0.01, "Ba": 0.58}, "threshold_shift_V": -1.482, "largest_force_left_eV_per_angstrom": 0.117, "dopants": {"Ba": {"effective_coordination_number": 4.95, "oxygen_bond_angstrom": 2.642, "share_of_its_oxygens_on_Si": 0.37, "share_of_its_oxygens_on_Hf": 0.54}}, "Si_O_Si_bridges": 44, "oxygens_on_one_Si": 8, "O_O_bonds": 0}, "structure_from_the_learned_potentials": {"cell_angstrom": [10.5, 10.5, 31.0], "elements": "Si O Si Si Si O O O O Si O O Si O O O O O Si O O Si O O Si Si O Si O Si O O O O Si O O Si O Si O O O Si Si O Si Si Si O Si O O O Si O O O O O O O O Si O O O O O Si O O Hf O Hf O O O O O O Hf O O O Hf Hf O Hf O O Hf Hf Hf O O Hf O Hf O O Hf Hf Hf O Hf O O O Hf O O Hf Hf Hf O O O O O O Hf O O Hf O O O O O O O O O O Hf O O Hf Hf O O O O O Ba O Ba Ba Ba Ba O O O Ba Ba O O Ba Ba O Ba O Ba O Ba O O", "tags": "000010011100010000011100110110011101101110000110110000111001101111001000221212122212212122222111211121122122221122122121122111222221111112111111111111111111111111111111", "positions_angstrom": [[8.664, 9.329, 6.162], [10.185, 8.838, 6.101], [7.684, 6.596, 6.015], [7.259, 2.282, 8.441], [7.715, 8.693, 11.654], [2.057, 10.131, 6.083], [5.978, 1.662, 7.647], [1.87, 9.577, 10.598], [3.801, 9.959, 12.292], [2.731, 2.342, 9.055], [9.453, 3.037, 5.168], [3.985, 9.291, 7.558], [4.941, 5.082, 6.188], [10.037, 10.055, 9.549], [10.035, 4.465, 7.417], [1.264, 8.725, 8.146], [8.048, 9.364, 7.682], [1.68, 3.224, 8.214], [7.469, 8.053, 8.481], [5.58, 1.229, 11.609], [3.697, 7.401, 9.655], [0.913, 3.258, 14.532], [6.226, 5.941, 5.672], [8.746, 0.332, 5.551], [5.182, 4.321, 9.101], [3.934, 6.373, 10.93], [8.416, 2.32, 7.325], [9.106, 0.566, 10.428], [4.112, 3.145, 9.25], [5.539, 1.998, 6.101], [4.389, 0.881, 5.831], [10.42, 5.81, 12.161], [0.399, 7.499, 10.255], [7.935, 1.358, 9.615], [3.386, 0.126, 6.872], [2.113, 2.11, 10.549], [0.307, 4.95, 9.796], [2.026, 5.938, 6.035], [8.528, 10.117, 11.608], [5.17, 10.237, 11.365], [6.731, 3.699, 9.095], [6.88, 1.986, 5.178], [7.811, 8.13, 5.413], [4.512, 8.522, 8.859], [0.859, 4.606, 8.331], [10.038, 1.722, 11.104], [1.012, 1.949, 11.749], [1.22, 8.806, 6.525], [0.846, 6.052, 10.917], [5.086, 5.269, 10.402], [9.922, 4.499, 5.788], [8.8, 5.603, 5.393], [1.813, 5.718, 7.636], [5.887, 7.891, 8.34], [2.185, 9.74, 12.173], [2.428, 5.737, 11.038], [6.197, 9.125, 11.994], [4.932, 5.23, 7.791], [3.539, 5.602, 5.57], [1.532, 0.676, 12.637], [8.848, 6.205, 17.273], [0.9, 5.006, 5.272], [4.862, 9.76, 9.857], [0.738, 8.949, 9.634], [7.834, 8.018, 10.078], [8.185, 7.564, 12.66], [4.967, 3.49, 5.877], [1.839, 7.519, 5.782], [0.995, 3.122, 12.838], [8.409, 1.913, 5.754], [7.998, 6.759, 7.629], [3.024, 1.074, 8.116], [6.267, 5.281, 24.306], [7.379, 3.531, 24.016], [4.789, 10.427, 21.777], [10.1, 0.029, 23.818], [0.795, 3.606, 20.061], [7.709, 1.782, 25.83], [7.222, 8.908, 18.126], [4.9, 1.778, 25.782], [10.099, 3.524, 23.814], [3.603, 0.028, 25.405], [3.595, 5.284, 21.876], [2.131, 0.028, 24.013], [7.38, 0.033, 24.016], [1.856, 1.761, 20.062], [1.015, 1.778, 24.295], [6.05, 5.325, 22.163], [1.017, 8.778, 24.298], [2.458, 8.779, 25.828], [2.458, 1.781, 25.821], [8.855, 3.528, 25.403], [1.017, 5.277, 24.296], [9.814, 3.478, 21.535], [8.779, 3.136, 19.694], [8.719, 7.78, 20.55], [6.268, 8.782, 24.304], [2.484, 8.967, 18.578], [10.03, 6.849, 21.702], [5.855, 7.285, 20.032], [4.851, 0.031, 23.822], [4.747, 7.01, 21.654], [2.988, 7.086, 17.896], [8.854, 0.031, 25.405], [7.711, 5.279, 25.832], [2.159, 5.19, 20.494], [10.152, 1.779, 25.774], [4.901, 5.28, 25.78], [2.129, 7.028, 24.014], [6.264, 1.782, 24.305], [3.552, 8.711, 21.99], [2.368, 2.801, 15.121], [3.603, 7.027, 25.406], [3.601, 3.528, 25.405], [9.896, 0.228, 21.675], [10.098, 7.027, 23.814], [4.901, 8.778, 25.778], [3.245, 7.051, 20.135], [2.458, 5.278, 25.826], [8.665, 1.854, 21.918], [5.705, 1.775, 22.165], [8.857, 7.029, 25.406], [7.711, 8.785, 25.831], [0.66, 10.492, 20.076], [4.927, 3.67, 21.701], [3.303, 3.177, 20.517], [4.85, 7.029, 23.821], [10.153, 5.276, 25.771], [4.85, 3.529, 23.822], [2.13, 3.53, 24.009], [10.153, 8.774, 25.774], [2.635, 5.128, 18.445], [0.571, 8.805, 22.105], [6.124, 8.824, 22.149], [2.343, 1.688, 18.174], [2.111, 8.86, 20.573], [8.869, 5.227, 21.566], [7.379, 7.032, 24.021], [7.307, 1.798, 19.905], [7.116, 8.881, 20.081], [3.131, 0.302, 20.722], [5.858, 0.061, 20.103], [8.46, 10.479, 20.263], [0.859, 5.218, 22.166], [4.623, 7.36, 16.858], [1.631, 0.37, 15.989], [4.468, 6.874, 12.305], [8.219, 0.914, 15.887], [4.828, 10.086, 17.761], [4.271, 3.237, 17.891], [7.316, 7.52, 16.06], [6.838, 1.645, 17.998], [9.355, 9.35, 15.881], [0.808, 6.896, 20.129], [4.16, 1.902, 13.579], [8.18, 5.434, 11.14], [1.742, 8.658, 13.234], [4.212, 0.14, 15.369], [10.068, 8.475, 18.147], [3.99, 8.08, 14.367], [10.336, 2.21, 15.222], [0.168, 4.472, 17.418], [1.586, 7.252, 16.578], [10.49, 7.166, 14.378], [0.766, 1.768, 22.05], [7.518, 5.434, 19.429], [5.963, 3.396, 20.001], [0.521, 4.75, 14.918]]}, "structure_after_r2SCAN": {"cell_angstrom": [10.5, 10.5, 31.0], "elements": "Si O Si Si Si O O O O Si O O Si O O O O O Si O O Si O O Si Si O Si O Si O O O O Si O O Si O Si O O O Si Si O Si Si Si O Si O O O Si O O O O O O O O Si O O O O O Si O O Hf O Hf O O O O O O Hf O O O Hf Hf O Hf O O Hf Hf Hf O O Hf O Hf O O Hf Hf Hf O Hf O O O Hf O O Hf Hf Hf O O O O O O Hf O O Hf O O O O O O O O O O Hf O O Hf Hf O O O O O Ba O Ba Ba Ba Ba O O O Ba Ba O O Ba Ba O Ba O Ba O Ba O O", "tags": "000010011100010000011100110110011101101110000110110000111001101111001000221212122212212122222111211121122122221122122121122111222221111112111111111111111111111111111111", "positions_angstrom": [[8.664, 9.329, 6.162], [10.185, 8.838, 6.101], [7.684, 6.596, 6.015], [7.259, 2.282, 8.441], [7.69, 8.737, 11.643], [2.057, 10.131, 6.083], [5.978, 1.662, 7.647], [1.88, 9.726, 10.49], [3.805, 10.161, 12.177], [2.741, 2.347, 9.044], [9.453, 3.037, 5.168], [3.985, 9.291, 7.558], [4.941, 5.082, 6.188], [10.018, 10.07, 9.483], [10.035, 4.465, 7.417], [1.264, 8.725, 8.146], [8.048, 9.364, 7.682], [1.68, 3.224, 8.214], [7.469, 8.053, 8.481], [5.644, 1.357, 11.48], [3.694, 7.422, 9.675], [0.885, 3.414, 14.393], [6.226, 5.941, 5.672], [8.746, 0.332, 5.551], [5.184, 4.321, 9.099], [3.948, 6.395, 10.952], [8.416, 2.32, 7.325], [9.116, 0.575, 10.389], [4.127, 3.136, 9.222], [5.539, 1.998, 6.101], [4.389, 0.881, 5.831], [10.382, 5.879, 12.135], [0.436, 7.566, 10.28], [7.924, 1.344, 9.596], [3.386, 0.126, 6.872], [2.139, 2.123, 10.534], [0.342, 5.002, 9.789], [2.026, 5.938, 6.035], [8.573, 10.118, 11.579], [5.2, 10.363, 11.297], [6.734, 3.708, 9.073], [6.88, 1.986, 5.178], [7.811, 8.13, 5.413], [4.512, 8.522, 8.859], [0.859, 4.606, 8.331], [10.045, 1.746, 11.031], [1.001, 1.999, 11.703], [1.22, 8.806, 6.525], [0.853, 6.105, 10.926], [5.06, 5.262, 10.394], [9.922, 4.499, 5.788], [8.8, 5.603, 5.393], [1.813, 5.718, 7.636], [5.887, 7.891, 8.34], [2.209, 9.847, 12.067], [2.434, 5.786, 11.09], [6.203, 9.262, 11.992], [4.932, 5.23, 7.791], [3.539, 5.602, 5.57], [1.492, 0.73, 12.608], [9.014, 6.557, 17.084], [0.9, 5.006, 5.272], [4.909, 9.78, 9.82], [0.741, 8.999, 9.62], [7.813, 8.042, 10.08], [8.106, 7.611, 12.673], [4.967, 3.49, 5.877], [1.839, 7.519, 5.782], [0.986, 3.239, 12.7], [8.409, 1.913, 5.754], [7.998, 6.759, 7.629], [3.024, 1.074, 8.116], [6.425, 5.694, 24.043], [7.537, 3.944, 23.753], [4.98, 10.855, 21.518], [10.258, 0.442, 23.555], [0.974, 3.994, 19.847], [7.867, 2.195, 25.567], [7.352, 9.287, 17.876], [5.058, 2.192, 25.519], [10.257, 3.937, 23.551], [3.761, 0.442, 25.142], [3.773, 5.683, 21.606], [2.289, 0.441, 23.75], [7.538, 0.446, 23.753], [2.04, 2.167, 19.838], [1.173, 2.191, 24.032], [6.223, 5.736, 21.875], [1.175, 9.192, 24.035], [2.616, 9.193, 25.564], [2.616, 2.194, 25.558], [9.013, 3.942, 25.14], [1.175, 5.69, 24.033], [9.978, 3.874, 21.288], [8.986, 3.549, 19.368], [8.847, 8.192, 20.335], [6.426, 9.196, 24.041], [2.619, 9.372, 18.308], [10.196, 7.252, 21.432], [5.97, 7.727, 19.774], [5.009, 0.444, 23.559], [4.882, 7.423, 21.404], [3.108, 7.477, 17.666], [9.012, 0.444, 25.142], [7.869, 5.693, 25.569], [2.312, 5.591, 20.253], [10.31, 2.193, 25.511], [5.059, 5.693, 25.518], [2.287, 7.442, 23.751], [6.422, 2.195, 24.042], [3.727, 9.143, 21.738], [2.366, 3.055, 14.96], [3.761, 7.441, 25.143], [3.759, 3.942, 25.142], [10.058, 0.629, 21.402], [10.256, 7.441, 23.551], [5.059, 9.191, 25.514], [3.352, 7.468, 19.913], [2.616, 5.692, 25.564], [8.829, 2.25, 21.607], [5.842, 2.188, 21.941], [9.015, 7.442, 25.143], [7.869, 9.198, 25.568], [0.836, 10.91, 19.82], [5.117, 4.07, 21.434], [3.492, 3.586, 20.248], [5.008, 7.442, 23.558], [10.311, 5.69, 25.508], [5.008, 3.942, 23.559], [2.288, 3.944, 23.746], [10.311, 9.187, 25.511], [2.743, 5.525, 18.186], [0.747, 9.204, 21.828], [6.303, 9.26, 21.88], [2.469, 2.111, 17.945], [2.285, 9.308, 20.325], [9.048, 5.619, 21.307], [7.537, 7.445, 23.758], [7.527, 2.191, 19.516], [7.262, 9.302, 19.834], [3.332, 0.704, 20.432], [6.053, 0.512, 19.834], [8.659, 10.874, 19.938], [1.035, 5.644, 21.914], [4.79, 7.669, 16.718], [1.713, 0.596, 15.913], [4.567, 6.873, 12.299], [8.24, 1.072, 15.466], [4.983, 10.484, 17.526], [4.396, 3.65, 17.655], [7.397, 7.797, 15.861], [7.024, 2.035, 17.627], [9.42, 9.535, 15.611], [0.91, 7.246, 19.818], [4.112, 2.166, 13.379], [8.162, 5.455, 11.245], [1.824, 8.653, 13.007], [4.261, 0.427, 15.144], [10.138, 8.813, 17.939], [4.041, 8.317, 14.283], [10.37, 2.286, 15.011], [0.191, 4.644, 17.326], [1.887, 7.732, 16.182], [10.547, 7.355, 14.323], [0.926, 2.165, 21.801], [7.627, 5.857, 19.25], [6.157, 3.742, 19.726], [0.374, 4.862, 14.794]]}, "run_times": ["melt and quench of 2 cells with the learned potential PET-MAD, 64 runs (168 atoms): 2,013 to 5,289 s each on 4 vCPUs (AMD EPYC, Intel Xeon).", "r²SCAN relaxation, 127 runs (168 atoms): 137 to 1,746 s each on 16 vCPUs (AMD EPYC, Intel Xeon).", "HSE06 single point, 4 runs (168 atoms): 495 to 1,125 s each on 16 vCPUs (AMD EPYC, Intel Xeon).", "r²SCAN relaxation (168 atoms): 643 s on 16 vCPUs (AMD EPYC)."]}